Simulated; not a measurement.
{"material": "CdI₂-type ZnBr₂ on GaSe, antiparallel", "series": ["One layer on GaSe, antiparallel, on a common lattice: the upper layer changes", "CdI₂-type ZnBr₂ on one layer, antiparallel, on a common lattice: the lower layer changes"], "method": "Plane-wave PAW DFT in VASP, with static nuclei and a dipole correction, for a free-standing stack. It's relaxed in r²SCAN+rVV10 at 480 eV and 12×12 k-points, and again in each of rev-vdW-DF2, optB86b-vdW and LDA, on that method's own lattice. The layers are strained to one lattice, at which their tensions cancel, so there is no moiré. HSE06-D3(BJ) gives single points on the r²SCAN+rVV10 structures, at 350 eV and 9×9 k-points. Levels are generalised Kohn–Sham ones, on the mesh and the lines of symmetry, or for HSE06 on its mesh and at the main method's edges and valleys. Spin–orbit coupling is left out unless it's named, and starts with spin were tried in r²SCAN+rVV10. Each layer's type of structure is assumed, and it may never have been made in that form. The whole upper layer is shifted along the cell's long diagonal, and at each shift only its mean place in the plane is held. Each stacking keeps its symmetry, which in the hollows is threefold. Barriers and stresses are read from a Fourier series through those energies and slopes. Real bilayers switch by moving their walls, so the barrier gives no coercive field. The FFT grids are set by hand, so that compared runs share them, and VASP warns wherever one is under its accurate size.", "definitions": "In the eclipsed stacking the facing anions lie over each other, and the hollow ones are a third and two thirds of the cell's long diagonal from it. A stacking's letters are its planes' sites from the bottom, with capitals for the anions and a space between layers. Two layers are parallel if the sites run the same way from the first plane of each to its second. The binding energy is against the layers alone on the same lattice, per area of one interface, and a spacing is between the facing planes of atoms. The potential's step is the electrostatic potential in the vacuum above less that below, and so is positive where the dipole points up. An electron's vacuum level is that much higher below than above. The polarisation is the dipole per area, which is ε₀ times the step. The moved electrons are those that cross the middle of a gap as the layers are put together.", "known_errors": ["Against measurements, r²SCAN+rVV10's mean absolute error, as a share of their mean, is 16% for the steps of BN's and four dichalcogenides' parallel stacks of 2 to 6 layers (chiefly Wang et al., arXiv:2108.07659, and Cao et al., arXiv:2407.20303; 14 values, mostly too low; 18% in changes between like cases, with 13 of 16 the right way; mark met); 2.8% for a BN bilayer's steps up to 1.7 GPa (arXiv:2609.30491; 5 values, mostly too high; 13% in changes between like cases, with 10 of 10 the right way; mark met); 6% for the splittings at K between the layers of WSe₂ (2 values; 36% in changes between like cases, with 1 of 1 the right way; mark met); 7% for bilayers' shear modes (10 values, mostly too low; 29% in changes between like cases, with 4 of 4 the right way; mark met); 6% for their breathing modes (7 values, mostly too low; 48% in changes between like cases, with 5 of 5 the right way; mark met); 51% for a shear wall's width in WS₂ (Weston et al., arXiv:1911.12664, who don't define it; 1 value, too high; mark missed); 0.3% for hexagonal layers' lattice constants, against their bulk crystals' (11 values, mostly too high; 2.2% in changes between like cases, with 53 of 53 the right way; mark met); 1.6% for the distances between layers' middles, against their bulk crystals' (13 values, mostly too high; 3.4% in changes between like cases, with 67 of 67 the right way; mark met). The marks are our own, and were set beforehand.", "Barriers and binding energies weren't checked against measurements. In an early sample of these bilayers, the bridge's energy differs from the RPA's by 6% (40 cases, and 30% at worst) in r²SCAN+rVV10, and by 77% (40 cases, mostly above, and 124% at worst) in HSE06-D3(BJ). Neither the RPA nor HSE06-D3(BJ) has its own spacings, on which that energy depends steeply.", "The LDA has no long-range dispersion. Its binding energies in an early sample of bilayers differ from r²SCAN+rVV10's by 34% (144 cases, mostly below, and 50% at worst).", "In an early sample, Quantum ESPRESSO differs from VASP by 7% (47 cases, mostly below, and at worst −9.9 against +1.9 mV) in the step, and 11% (56 cases, mostly below, and 18% at worst) in the bridge's energy. Each such percentage is the sum of the differences' sizes over the sum of the values'. A later case can differ by more than the sample's worst.", "A Janus layer's own step differs between the codes through Quantum ESPRESSO's potentials, which were made for PBE. In one MoSSe layer its step is 11% under VASP's with PseudoDojo's and 5% over with SG15's, while harder potentials move VASP's by under 2%.", "Band edges and gaps weren't checked against measurements. These methods' gaps, HSE06's included, are usually under a free layer's quasiparticle gap."], "doubts": ["Some of these results are doubtful; see the notes after them."], "layers_from_the_bottom": [{"layer": "GaSe", "structure": "of GaSe's type", "r²SCAN+rVV10": {"own_lattice_constant_A": 3.751, "strain_percent": -0.26, "size_of_its_own_step_V": 0.0}}, {"layer": "CdI₂-type ZnBr₂", "structure": "octahedral (T)", "r²SCAN+rVV10": {"own_lattice_constant_A": 3.724, "strain_percent": 0.46, "size_of_its_own_step_V": 0.0}}], "symmetry": "The two hollow stackings aren't related by symmetry, so they can differ in energy, and their dipoles needn't be opposite.", "lattice_constant_A": {"r²SCAN+rVV10": 3.741, "rev-vdW-DF2": 3.768, "optB86b-vdW": 3.758, "LDA": 3.686}, "binding_energy_in_the_lower_hollow_meV_per_A2": {"r²SCAN+rVV10": 13.63, "LDA": 8.07}, "stackings": {"first hollow": {"sites": "AbbA BaC", "spacing_A": {"r²SCAN+rVV10": 3.324, "rev-vdW-DF2": 3.268, "optB86b-vdW": 3.265, "LDA": 3.15}, "potential's_step_mV": {"r²SCAN+rVV10": 70.1, "rev-vdW-DF2": 65.1, "optB86b-vdW": 69.2, "LDA": 84.1, "HSE06-D3(BJ)": 66.2}, "upward_force_left_on_the_upper_layer_eV_per_A_per_cell": {"HSE06-D3(BJ)": -0.058}, "electrons_moved_up_1e12_per_cm2": {"r²SCAN+rVV10": [-1.71]}, "shear_mode_of_rigid_layers_per_cm": {"r²SCAN+rVV10": 12.9, "optB86b-vdW": 12.9, "LDA": 13.5}, "breathing_mode_of_rigid_layers_per_cm": {"r²SCAN+rVV10": 26.4, "rev-vdW-DF2": 26.8, "optB86b-vdW": 27.0, "LDA": 27.3}, "gap_eV": {"r²SCAN+rVV10": 2.435, "rev-vdW-DF2": 1.819, "rev-vdW-DF2 with spin–orbit coupling": 1.798, "optB86b-vdW": 1.908, "LDA": 1.995, "HSE06": 2.928}, "valence_and_conduction_edges_against_the_vacuum_above_eV": {"r²SCAN+rVV10": [-5.969, -3.533], "rev-vdW-DF2": [-5.915, -4.096], "rev-vdW-DF2 with spin–orbit coupling": [-5.889, -4.091], "optB86b-vdW": [-5.882, -3.975], "LDA": [-5.895, -3.9], "HSE06": [-6.235, -3.307]}, "their_places": {"r²SCAN+rVV10": ["0.21 of the way from Γ to K, with 96% and 4% on the layers from the bottom", "M, with 51% and 49% on the layers from the bottom"], "rev-vdW-DF2 with spin–orbit coupling": ["0.21 of the way from Γ to K, with 94% and 6% on the layers from the bottom", "Γ, with 74% and 26% on the layers from the bottom"], "HSE06": ["0.21 of the way from Γ to K, with 96% and 4% on the layers from the bottom", "Γ, with 83% and 17% on the layers from the bottom"]}}, "second hollow": {"sites": "AbbA CbA", "energy_over_the_first_hollow_meV_per_cell": {"r²SCAN+rVV10": 1.01, "rev-vdW-DF2": -1.78, "optB86b-vdW": -1.58, "LDA": 0.11, "HSE06-D3(BJ)": -2.42}, "spacing_A": {"r²SCAN+rVV10": 3.307, "rev-vdW-DF2": 3.226, "optB86b-vdW": 3.24, "LDA": 3.124}, "potential's_step_mV": {"r²SCAN+rVV10": 84.4, "rev-vdW-DF2": 85.1, "optB86b-vdW": 84.3, "LDA": 107.8, "HSE06-D3(BJ)": 78.6}, "upward_force_left_on_the_upper_layer_eV_per_A_per_cell": {"HSE06-D3(BJ)": -0.06}, "electrons_moved_up_1e12_per_cm2": {"r²SCAN+rVV10": [-2.13]}, "shear_mode_of_rigid_layers_per_cm": {"r²SCAN+rVV10": 13.1, "optB86b-vdW": 13.6, "LDA": 14.0}, "breathing_mode_of_rigid_layers_per_cm": {"r²SCAN+rVV10": 25.6, "rev-vdW-DF2": 26.2, "optB86b-vdW": 26.0, "LDA": 26.0}, "gap_eV": {"r²SCAN+rVV10": 2.44, "rev-vdW-DF2": 1.805, "rev-vdW-DF2 with spin–orbit coupling": 1.783, "optB86b-vdW": 1.897, "LDA": 2.013, "HSE06": 2.909}, "valence_and_conduction_edges_against_the_vacuum_above_eV": {"r²SCAN+rVV10": [-5.95, -3.51], "rev-vdW-DF2": [-5.889, -4.084], "rev-vdW-DF2 with spin–orbit coupling": [-5.862, -4.079], "optB86b-vdW": [-5.862, -3.965], "LDA": [-5.863, -3.85], "HSE06": [-6.219, -3.31]}, "their_places": {"r²SCAN+rVV10": ["0.21 of the way from Γ to K, with 96% and 4% on the layers from the bottom", "M, with 48% and 52% on the layers from the bottom"], "rev-vdW-DF2 with spin–orbit coupling": ["0.21 of the way from Γ to K, with 94% and 6% on the layers from the bottom", "Γ, with 74% and 26% on the layers from the bottom"], "HSE06": ["0.21 of the way from Γ to K, with 96% and 4% on the layers from the bottom", "M, with 68% and 32% on the layers from the bottom"]}}, "bridge": {"sites": "midway between the hollows", "energy_over_the_first_hollow_meV_per_cell": {"r²SCAN+rVV10": 12.42, "LDA": 11.81, "HSE06-D3(BJ)": 14.83}, "spacing_A": {"r²SCAN+rVV10": 3.419, "LDA": 3.259}, "potential's_step_mV": {"r²SCAN+rVV10": 66.8, "LDA": 83.0, "HSE06-D3(BJ)": 63.1}, "upward_force_left_on_the_upper_layer_eV_per_A_per_cell": {"HSE06-D3(BJ)": -0.058}}, "eclipsed": {"sites": "AbbA AcB", "energy_over_the_first_hollow_meV_per_cell": {"r²SCAN+rVV10": 58.81, "LDA": 48.27, "HSE06-D3(BJ)": 80.4}, "spacing_A": {"r²SCAN+rVV10": 3.917, "rev-vdW-DF2": 3.849, "optB86b-vdW": 3.827, "LDA": 3.795}, "potential's_step_mV": {"r²SCAN+rVV10": 25.8, "rev-vdW-DF2": 29.9, "optB86b-vdW": 35.8, "LDA": 32.2, "HSE06-D3(BJ)": 27.7}, "upward_force_left_on_the_upper_layer_eV_per_A_per_cell": {"HSE06-D3(BJ)": -0.056}}}, "sliding_between_the_hollows": {"change_in_the_step_from_the_first_to_the_second_mV": {"r²SCAN+rVV10": 14.3, "rev-vdW-DF2": 20.0, "optB86b-vdW": 15.1, "LDA": 23.7, "HSE06-D3(BJ)": 12.4}, "half_the_change_in_polarisation_pC_per_m": {"r²SCAN+rVV10": 0.063, "rev-vdW-DF2": 0.088, "optB86b-vdW": 0.067, "LDA": 0.105, "HSE06-D3(BJ)": 0.055}, "methods_agree_on_that_change's_sign": "yes", "methods_agree_on_the_lower_hollow": "no", "barrier_from_the_lower_hollow_meV_per_cell": {"r²SCAN+rVV10": 12.43, "LDA": 11.81}, "barrier_from_the_lower_hollow_meV_per_A2": {"r²SCAN+rVV10": 1.026, "LDA": 1.003}, "barrier_from_the_higher_hollow_meV_per_cell": {"r²SCAN+rVV10": 11.43, "LDA": 11.7}, "largest_shear_stress_out_of_the_lower_hollow_MPa": {"r²SCAN+rVV10": 238.0, "LDA": 236.0}}, "r²SCAN+rVV10_along_the_long_diagonal": {"shift_from_the_eclipsed_stacking_A": [0.0, 1.08, 2.16, 2.7, 3.24, 3.78, 4.32, 5.4], "energy_meV_per_cell": [58.81, 36.39, 0.0, 6.87, 12.42, 7.56, 1.01, 36.69], "spacing_A": [3.917, 3.649, 3.324, 3.376, 3.419, 3.366, 3.307, 3.648], "potential's_step_mV": [25.8, 46.4, 70.1, 66.7, 66.8, 75.8, 84.4, 47.9]}, "r²SCAN+rVV10_structure_in_the_first_hollow": {"cell_A": [[3.2398, -1.8705, 0.0], [3.2398, 1.8705, 0.0], [0.0, 0.0, 25.0]], "fractional_positions": {"Se": "0.0000 0.0000 0.2798; 0.0000 0.0000 0.4705", "Ga": "0.3333 0.3333 0.3265; 0.3333 0.3333 0.4238", "Br": "0.3333 0.3333 0.6034; 0.6667 0.6667 0.7213", "Zn": "0.0000 0.0000 0.6624"}}, "notes_on_the_results": {"doubts": ["In r²SCAN+rVV10 a smooth curve misses the calculated energies or slopes by over 5% of the barrier, so what is read from that curve is rough. r²SCAN+rVV10's curve is instead drawn through its energies alone, since its forces can ripple across the FFT grid."]}, "run_times": ["r²SCAN+rVV10 relaxation in VASP, 10 runs (3 to 4 atoms): 126 to 543 s each on 8 vCPUs (AMD EPYC, Intel Xeon).", "r²SCAN+rVV10 relaxation in VASP, 11 runs (4 to 7 atoms): 359 to 1,906 s each on 16 vCPUs (AMD EPYC, Intel Xeon).", "r²SCAN+rVV10 single point and bands in VASP, 2 runs (7 atoms): 248 to 252 s each on 32 vCPUs (Intel Xeon).", "r²SCAN+rVV10 single points in VASP, 2 runs (7 atoms): 705 to 1,170 s each on 16 vCPUs (AMD EPYC, Intel Xeon).", "rev-vdW-DF2 relaxation in VASP, 13 runs (3 to 7 atoms): 70 to 540 s each on 8 vCPUs (AMD EPYC, Intel Xeon).", "rev-vdW-DF2 relaxation in VASP, 5 runs (7 atoms): 278 to 543 s each on 16 vCPUs (AMD EPYC, Intel Xeon).", "rev-vdW-DF2 single point and bands in VASP, 2 runs (7 atoms): 233 to 337 s each on 16 vCPUs (AMD EPYC).", "rev-vdW-DF2 single point and bands with spin–orbit coupling in VASP, 2 runs (7 atoms): 937 to 1,283 s each on 32 vCPUs (AMD EPYC).", "rev-vdW-DF2 single points in VASP, 2 runs (7 atoms): 505 to 547 s each on 8 vCPUs (AMD EPYC).", "optB86b-vdW relaxation in VASP, 13 runs (3 to 7 atoms): 56 to 544 s each on 8 vCPUs (AMD EPYC, Intel Xeon).", "optB86b-vdW relaxation in VASP, 5 runs (7 atoms): 393 to 620 s each on 16 vCPUs (AMD EPYC, Intel Xeon).", "optB86b-vdW single point and bands in VASP, 2 runs (7 atoms): 210 to 239 s each on 16 vCPUs (AMD EPYC).", "optB86b-vdW single points in VASP, 2 runs (7 atoms): 567 to 669 s each on 8 vCPUs (AMD EPYC).", "LDA relaxation in VASP, 13 runs (3 to 7 atoms): 45 to 329 s each on 8 vCPUs (AMD EPYC, Intel Xeon).", "LDA relaxation in VASP, 5 runs (7 atoms): 342 to 593 s each on 16 vCPUs (AMD EPYC, Intel Xeon).", "LDA single point and bands in VASP, 2 runs (7 atoms): 113 to 204 s each on 16 vCPUs (AMD EPYC, Intel Xeon).", "LDA single points in VASP, 2 runs (7 atoms): 482 to 558 s each on 8 vCPUs (AMD EPYC).", "HSE06-D3(BJ) single point in VASP, 4 runs (7 atoms): 1,477 to 3,571 s each on 32 vCPUs (AMD EPYC).", "r²SCAN+rVV10 single points with spin in VASP, 2 runs (7 atoms): 973 to 1,117 s each on 16 vCPUs (AMD EPYC, Intel Xeon).", "r²SCAN+rVV10 single points of the layers, together and alone, in VASP, 2 runs (7 atoms): 282 to 425 s each on 16 vCPUs (AMD EPYC).", "r²SCAN+rVV10 relaxation in VASP (7 atoms): 534 s on 32 vCPUs (AMD EPYC)."]}